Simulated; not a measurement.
{"formula": "YScGa6", "space_group": "P-6m2", "property": "electric field gradients and quadrupole couplings", "method": {"name": "r²SCAN", "program": "dft", "known_error": "In our tests on 74 crystals, 83 quadrupole couplings of various elements lay typically 10% from the measured ones, and within 25% four times in five, though small ones can be far off."}, "notes": ["The gradients are for atoms at rest. Vzz is the tensor's principal value of largest size. A coupling is the size of eQVzz/h, for the isotope's tabulated quadrupole moment Q (Stone, IAEA, INDC(NDS)-0833, 2021). A site's number counts its element's sites in the structure's order."], "caution": "Some of these results are doubtful; see the notes after them.", "values": {"sites": {"Y": {"Vzz_1e21_V_per_m2": 0.57, "asymmetry": 0.0}, "Sc": {"Vzz_1e21_V_per_m2": -0.25, "asymmetry": 0.0, "isotope": "45Sc", "quadrupole_coupling_size_MHz": 1.32, "highest_NQR_line_MHz": 0.282}, "Ga1": {"Vzz_1e21_V_per_m2": 1.33, "asymmetry": 0.63, "Vzz_axis": "at right angles to c", "isotope": "69Ga", "quadrupole_coupling_size_MHz": 5.49, "highest_NQR_line_MHz": 2.92}, "Ga2": {"Vzz_1e21_V_per_m2": -1.88, "asymmetry": 0.08, "Vzz_axis": "at right angles to c", "isotope": "69Ga", "quadrupole_coupling_size_MHz": 7.76, "highest_NQR_line_MHz": 3.88}}}, "structure": {"cell": {"a": 6.137, "c": 4.469}, "sites": [["Y", "1a", 0, 0, 0], ["Sc", "1d", "1/3", "2/3", 0.5], ["Ga", "3j", 0.5139, 0.4861, 0], ["Ga", "3k", 0.812, 0.188, 0.5]], "relaxed_in": "r²SCAN", "starting_structure": "a calculated one from the Alexandria database"}, "ground_state": {"method": "r²SCAN", "program": "dft", "energy_above_hull_meV_per_atom": 44, "magnetic_order": "none"}, "notes_on_the_results": {"notes": ["At Ga1, a coarser mesh of k-points changes the gradient by 6%.", "By Löwdin's projections, Ga1's p orbital along the axis of Vzz holds 0.70 electrons, and the two across it 0.71 each on average; Ga2's p orbital along the axis of Vzz holds 0.73 electrons, and the two across it 0.70 each on average. These counts move charge from anions to cations, so they compare only between sites with like neighbours, and to about 0.03 electron. In our tests an imbalance of under 0.2 electron followed the gradient poorly.", "At Y and Sc, a coarser mesh of k-points may change the gradient by up to a quarter, or by 0.04 × 10²¹ V/m² where it is small.", "The remaining notes are on the crystal's structure and ground state.", "Another structure of this formula, one from Alexandria in space group P4/mmm, lies 12 meV per atom below the crystal."]}, "run_times": {"this_property": ["r²SCAN single point with electric field gradients (8 atoms, 3,528 k-points): 15 s on 16 vCPUs (AMD EPYC).", "r²SCAN single point with electric field gradients (8 atoms, 1,694 k-points): 46 s on 4 vCPUs (Intel Xeon).", "r²SCAN single point (8 atoms, 704 k-points): 38 s on 4 vCPUs (Intel Xeon).", "Together these used 9.6 vCPU-minutes."]}}